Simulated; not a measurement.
{"formula": "CuZn2SeO6", "space_group": "C2/c", "property": "electric field gradients and quadrupole couplings", "method": {"name": "r²SCAN+U (U = 3 eV on Cu)", "program": "dft", "known_error": "In our tests on 74 crystals, none a known magnet or with a U, 83 quadrupole couplings lay typically 10% from the measured ones, but small ones can be far off, and in four salts with nearly degenerate d orbitals Fe's Mössbauer splittings were mostly 1.6 to 3 times too large."}, "notes": ["The gradients are for atoms at rest. Vzz is the tensor's principal value of largest size. A coupling is the size of eQVzz/h, for the isotope's tabulated quadrupole moment Q (Stone, IAEA, INDC(NDS)-0833, 2021). A site's number counts its element's sites in the structure's order.", "The gradients are those of the magnetic state, whose order, uneven filling of the orbitals or slight distortion can give a site a gradient or an asymmetry that the structure's symmetry forbids. Where it makes a site's atoms differ, the largest is given. An NQR line leaves out the hyperfine field of that order, which would split it.", "The remaining notes are on the crystal's structure and ground state.", "In our tests on ten oxides and oxychlorides of divalent Cu, the gap in r²SCAN with a U missed measured ones by 0.4 eV on average, and was from 1.0 too narrow to 0.4 too wide.", "r²SCAN+U can choose the wrong magnetic order, or give one to a crystal that really has none."], "caution": "The crystal's structure or ground state is in some doubt; see the notes after the results.", "values": {"sites": {"Cu": {"Vzz_1e21_V_per_m2": -19.9, "asymmetry": 0.17, "Vzz_axis": "at 82° to its shortest bond (to O)", "isotope": "63Cu", "quadrupole_coupling_size_MHz": 106, "highest_NQR_line_MHz": 53.3}, "Zn": {"Vzz_1e21_V_per_m2": -3.58, "asymmetry": 0.64, "isotope": "67Zn", "quadrupole_coupling_size_MHz": 10.6, "highest_NQR_line_MHz": 2.97}, "Se": {"Vzz_1e21_V_per_m2": 0.7, "asymmetry": 0.27}, "O1": {"Vzz_1e21_V_per_m2": 15.4, "asymmetry": 0.65, "isotope": "17O", "quadrupole_coupling_size_MHz": 9.51, "highest_NQR_line_MHz": 2.67}, "O2": {"Vzz_1e21_V_per_m2": 12.7, "asymmetry": 0.62, "isotope": "17O", "quadrupole_coupling_size_MHz": 7.83, "highest_NQR_line_MHz": 2.21}, "O3": {"Vzz_1e21_V_per_m2": 15.6, "asymmetry": 0.61, "isotope": "17O", "quadrupole_coupling_size_MHz": 9.69, "highest_NQR_line_MHz": 2.73}}}, "structure": {"cell": {"a": 9.333, "b": 8.597, "c": 5.308, "beta": 93.76}, "sites": [["Cu", "4e", 0, 0.0823, 0.25], ["Zn", "8f", 0.1782, 0.3983, 0.2871], ["Se", "4e", 0, 0.7434, 0.25], ["O", "8f", 0.0941, 0.2448, 0.0583], ["O", "8f", 0.1142, 0.0982, 0.6444], ["O", "8f", 0.1233, 0.3969, 0.6426]], "relaxed_in": "r²SCAN+U (U = 3 eV on Cu)", "starting_structure": "a calculated one from the Alexandria database"}, "ground_state": {"method": "r²SCAN+U", "program": "dft", "energy_above_hull_meV_per_atom": 63, "magnetic_order": "antiferromagnetic"}, "notes_on_the_results": {"notes": ["By Löwdin's projections, Cu's d orbitals hold 9.27 electrons, and dxy + dx²−y² − (dxz + dyz)/2 − dz² is −0.67, with z along the axis of Vzz. These counts move charge from anions to cations, so they compare only between sites with like neighbours, and to about 0.03 electron. A positive imbalance makes Vzz more positive, but uneven p orbitals, which aren't counted, often outweigh it.", "The remaining notes are on the crystal's structure and ground state.", "The electrons with a U may settle in several states, and this is the lowest that a search found in this cell."]}, "run_times": {"this_property": ["r²SCAN+U single point with electric field gradients (40 atoms, 112 k-points, spin-polarised): 68 s on 16 vCPUs (AMD EPYC).", "r²SCAN+U single point (40 atoms, 112 k-points, spin-polarised): 1.7 min on 16 vCPUs (AMD EPYC).", "Together these used 46 vCPU-minutes."]}}